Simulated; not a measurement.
{"formula": "YCu2As2O4Se2", "space_group": "C2/m", "property": "electric field gradients and quadrupole couplings", "method": {"name": "r²SCAN", "program": "dft", "known_error": "In our tests on 74 crystals, 83 quadrupole couplings of various elements lay typically 10% from the measured ones, and within 25% four times in five, though small ones can be far off."}, "notes": ["The gradients are for atoms at rest. Vzz is the tensor's principal value of largest size. A coupling is the size of eQVzz/h, for the isotope's tabulated quadrupole moment Q (Stone, IAEA, INDC(NDS)-0833, 2021)."], "caution": "Some of these results are doubtful; see the notes after them.", "structure": {"cell": {"a": 5.613, "b": 5.532, "c": 11.828, "beta": 98.27}, "sites": [["Y", "2a", 0, 0, 0], ["Cu", "4h", 0, 0.2633, 0.5], ["As", "4i", 0.4742, 0, 0.1962], ["O", "8j", 0.1752, 0.2725, 0.8873], ["Se", "4i", 0.2046, 0, 0.3773]], "relaxed_in": "r²SCAN", "starting_structure": "a calculated one from the Alexandria database"}, "values": {"sites": {"Y": {"Vzz_1e21_V_per_m2": 3.26, "asymmetry": 0.42}, "Cu": {"Vzz_1e21_V_per_m2": 2.06, "asymmetry": 0.53, "Vzz_axis": "at 44° to its shortest bond (to Se)", "isotope": "63Cu", "quadrupole_coupling_size_MHz": 11.0, "highest_NQR_line_MHz": 5.74}, "As": {"Vzz_1e21_V_per_m2": -28.6, "asymmetry": 0.72, "isotope": "75As", "quadrupole_coupling_size_MHz": 215, "highest_NQR_line_MHz": 116}, "O": {"Vzz_1e21_V_per_m2": 8.14, "asymmetry": 0.53, "isotope": "17O", "quadrupole_coupling_size_MHz": 5.04, "highest_NQR_line_MHz": 1.44}, "Se": {"Vzz_1e21_V_per_m2": 3.81, "asymmetry": 0.94}}}, "ground_state": {"method": "r²SCAN", "program": "dft", "energy_above_hull_meV_per_atom": 82, "magnetic_order": "none"}, "notes_on_the_results": {"notes": ["By Löwdin's projections, Cu's d orbitals hold 9.73 electrons, and dxy + dx²−y² − (dxz + dyz)/2 − dz² is +0.06, with z along the axis of Vzz. These counts move charge from anions to cations, so they compare only between sites with like neighbours, and to about 0.03 electron. A positive imbalance makes Vzz more positive, but uneven p orbitals, which aren't counted, often outweigh it.", "At Y, As, O and Se, a coarser mesh of k-points may change the gradient by up to a quarter, or by 0.04 × 10²¹ V/m² where it is small.", "Where the asymmetry is near 1, Vzz's sign and axis say little.", "The remaining notes are on the crystal's structure and ground state.", "The ground state's Fermi level lies about 0.5 eV below a gap of about 0.7 eV, with 1 hole between them for every 11 atoms."]}, "run_times": {"this_property": ["r²SCAN single point with electric field gradients, 2 runs (11 atoms): 20 s (540 k-points) and 29 s (1,152 k-points) on 16 vCPUs (Intel Xeon).", "r²SCAN single point (11 atoms, 540 k-points): 23 s on 16 vCPUs (Intel Xeon).", "Together these used 19 vCPU-minutes."]}}